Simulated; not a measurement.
{"title": "HCl replacing CH₃ on (*O)₃Si(CH₃), on amorphous SiO₂ with 4.1 Si–CH₃ per nm², at site 3", "sort": "exchange of an end group", "process": "chemical etching, by neutral molecules or atoms in a vacuum, with no ions, light or solvent", "equation": "(*O)₃Si(CH₃) + HCl(g) → (*O)₃SiCl + CH₄(g)", "notation": "A star marks an atom that is bound to the rest of the solid, a dot a dangling bond, and (g) one molecule or atom in the gas.", "surface": "amorphous SiO₂ with 4.1 Si–CH₃ per nm². The values are those of this slab's site 3 alone, and a glass's other sites can differ widely, even with the same formula.", "molecules": ["HCl, hydrogen chloride"], "series": [{"series": "A molecule breaks one of a surface atom's bonds (the proton's relay: none; the surface: amorphous SiO₂ with 4.1 Si–CH₃ per nm²; the site: 3; the bond: to CH₃; the atom's end groups: (CH₃); the atom's bonds to the solid: 3)", "what_changes": "the etchant", "here": "HCl"}, {"series": "A molecule breaks one of a surface atom's bonds (the etchant: HCl; the proton's relay: none; the atom's end groups: (CH₃); the atom's bonds to the solid: 3; the kind of bond: an end group's)", "what_changes": "the surface and its site", "here": "amorphous SiO₂ with 4.1 Si–CH₃ per nm²; site 3; (*O)₃Si(CH₃); bond to CH₃"}], "method": {"slab": "The slab was cut from a glass that the learned potential PET-MAD-S 1.6 quenched from the melt, and that r²SCAN+rVV10 relaxed to zero stress. Its lower part is held, and the cut bonds there are capped with H or OH. That potential chose which silanols to condense, and annealed the top, and r²SCAN+rVV10 then chose among several forms. CH₃ took the place of every silanol's OH, and one Si bears two. For this record DFT relaxed all but the 34 held atoms of the slab's 113 (Si₂₉C₆H₂₄O₅₄), in a periodic cell of 12.05 by 12.04 Å at 91° (1.45 nm²) that is 27.5 Å high. The cell's sides and the held atoms' places were set beforehand, with our DFT code, another plane-wave PAW code.", "dft": "Plane-wave PAW DFT in VASP 6.6.1, with a cutoff of 500 eV, the Γ point alone, Gaussian smearing of 0.01 eV and a dipole correction. Each gas is one molecule in a box, at the same cutoff. The PAW datasets are VASP's C_GW_new, Cl_h, H_GW, O_GW_new and Si, whose projectors are applied in real space on slabs. Structures were converged on r²SCAN+rVV10's own forces, to 0.03 eV/Å unless a doubt says otherwise, by our optimiser, in which a learned potential only chooses the next point. Each energy is then a single point from a fresh start, with its total moment held at a whole number. Where a closed shell on a slab had orbitals that polarise easily, or a narrow gap, a start with opposed moments was tried too, and a triplet if that won, if the gap was narrow or, in r²SCAN+rVV10, if one atom had filled and empty levels close together. A molecule with a small gap was tried at other total moments. Other methods began from r²SCAN+rVV10's moments, and on a slab kept an open shell's total. The lowest state is given, and that search can miss a lower one. The values in HSE06-D3(BJ), rev-vdW-DF2 and RPBE are such single points on r²SCAN+rVV10's structures, and not those methods' own minima or saddles. RPBE has no dispersion term, so can put a state that dispersion binds, as it does a large adsorbed molecule, far too high. Short launches in RPBE start each run, seed its spins, and print the charges of r²SCAN+rVV10's orbitals, which they then hold still. Their energies and forces, of which VASP can warn, aren't used. HSE06's exact exchange is on VASP's coarser grid (PRECFOCK = Fast), which by an estimate puts about 1% of such cases off by 0.02 to 0.05 eV, or over 10% of a small value.", "search": "Paths were searched with the potential PET-MAD (PET-MAD-S 1.6, learned from r²SCAN without spin), with D3(BJ) added. From 1 choice of reacting atoms it relaxed 141 poses with the bonds half made, tried to climb from 20 of them to saddles, and drove the bonds from 10 other starts, and found 22 paths, repeats included. 4 of the lowest paths were then tried in DFT. The record gives one that runs downhill from the gas if there is one, and otherwise the lowest, preferring those without side reactions. Each saddle has a negative curvature in DFT, and was followed down on both sides. A lower path, or another reaction altogether, may exist. Any barrier between the gas and the path's start wasn't searched for in DFT. Beside those counts, a second search from 32 new starts, with another learned potential, offered DFT no further path. The lowest product was also sought by a second search, from new starts.", "clusters": "A value “on a cluster” is the slab's in HSE06-D3(BJ), plus the named method's less HSE06-D3(BJ)'s on CH7ClO3Si, which is cut from each structure around the reacting atoms, with H on its 3 cut bonds. A gas is its own cluster. Those runs are PySCF's, all-electron and scalar-relativistic (X2C), with density fitting and no counterpoise correction. The functionals are in x2c-TZVPPall with added diffuse functions, and the VV10 and rVV10 terms are evaluated on densities that were converged without them. CCSD(T) is on restricted Hartree–Fock orbitals in x2c-TZVPPall, with a frozen core, and without the empty natural orbitals that MP2 and HSE06 hardly fill. MP2 adds those orbitals and the step to x2c-QZVPPall with diffuse functions, without extrapolating. Whatever the cluster leaves out, such as most of a molecule's binding by dispersion, stays the hybrid's. As a test of the cut, the change from r²SCAN+rVV10 to HSE06-D3(BJ) in the barrier differs by 0.00 eV between cluster and slab, or 0% of that value. In six steps of deposition, ωB97M-V's values on a cluster lay a mean 0.07 eV (6%) from its values on the whole slab in our DFT code, mostly binding more, and 0.19 eV (25%) for one adsorption.", "zero_point_terms": "They are harmonic, from the vibrations of 10 atoms at and around the reacting bonds, with all the others held. DFT's are from central differences of 0.03 Å, which soften the turning of an X–H, so that a free H₂'s or HF's reads up to about 200i cm⁻¹. "}, "known_errors": ["Where 17 saddles from the same search were set against experiments, mostly for small molecules on silicon and metals, r²SCAN+rVV10's energy from the gas was off by 0.38 eV on average (70% of their mean size), and too low in 16. Against seven measured activation energies of eliminations from silanes, halodisilanes and germanes in the gas, r²SCAN+rVV10 with zero-point terms was off by 0.18 eV on average (8%), and missed our mark on the changes between like reactions (0.28 eV off, or about 100% of their mean size). On those molecules ωB97M-V (7%) and CCSD(T) (5%) met our marks. The highest step of one atom's removal didn't predict the measured activation energies of eight whole etches of Si and SiO₂, and missed our mark. Three of those, all by halogens or their atoms, had a stage for which no path to a stable product was found, and the other five were off by 0.8 eV on average (about 80%). These checks, and any counts of repeated searches, are from calculations in our DFT code, another code. The quickest 26 of 28 steps that were searched afresh in both codes had the same sort of outcome, though in one a search found only a part of the path. Their r²SCAN+rVV10 barriers and other energies differed by a mean 0.018 eV (under 2%), and by at most 0.05 eV but for two reaction energies (0.13 and 0.28 eV), whose searches probably found different products. The other 2 weren't compared.", "In a random 44 steps with a whole barrier, a harder search from another seed moved that by a mean 0.04 eV (3%), and lowered no highest saddle by over 0.05 eV, but in two it found only a barrier 0.3 or 0.5 eV (5 or 48%) higher. Of eight with a partial or stray path, it lowered one by 1.05 eV (75% of those barriers' mean). Of 11 with no barrier, it gave a saddle in one. ", "Energies are electronic ones, extrapolated to no smearing, with no zero-point, thermal or entropy terms and no spin–orbit coupling. They hold for this slab and coverage, and the slab's size wasn't varied for this case."], "doubts": ["This is one patch of 1.5 nm² of one glass, whose sites differ from each other and from other patches'. It has strained small rings, and hollows about 5 Å deep. Its CH₃ are crowded, so taking one off can also release strain."], "reacting_bonds": {"mechanism_searched": "The reacting Si atom gains Cl, and the C atom from which it parts gains H.", "site_and_mechanism": "directly", "bonds_to_form": ["Si74–Cl114", "C94–H115"], "bonds_to_break": ["Cl114–H115", "Si74–C94"]}, "outcome": "One saddle was found on the path.", "values": [{"quantity": "barrier", "definition": "The energy of the saddle less that of the adsorbed complex. The path itself starts 0.17 eV above the latter, and no barrier between those two was calculated.", "eV": {"r²SCAN+rVV10": 2.16, "CCSD(T) on a cluster": 2.5, "HSE06-D3(BJ)": 2.27, "rev-vdW-DF2": 2.14, "RPBE": 2.19, "ωB97M-V on a cluster": 2.39}, "agreement": "The slab's 3 methods with dispersion span 0.13 eV, or 6% of r²SCAN+rVV10's value.", "zero_point_term_to_add_eV": {"r²SCAN+rVV10": -0.03}}, {"quantity": "saddle's energy from the gas", "definition": "The energy of the saddle less that of the reactants apart. It's negative where the saddle lies below the gas's level.", "eV": {"r²SCAN+rVV10": 1.79, "CCSD(T) on a cluster": 2.14, "HSE06-D3(BJ)": 1.87, "rev-vdW-DF2": 1.77, "RPBE": 2.16, "ωB97M-V on a cluster": 2.02}, "agreement": "The slab's 3 methods with dispersion agree on the sign, and span 0.10 eV, or 6% of r²SCAN+rVV10's value. RPBE, without dispersion, has the same sign as r²SCAN+rVV10.", "zero_point_term_to_add_eV": {"r²SCAN+rVV10": 0.02}}, {"quantity": "reverse barrier", "definition": "The energy of the saddle less that of the path's end.", "eV": {"r²SCAN+rVV10": 3.01, "CCSD(T) on a cluster": 3.37, "HSE06-D3(BJ)": 3.1, "rev-vdW-DF2": 2.94, "RPBE": 3.02, "ωB97M-V on a cluster": 3.24}, "agreement": "The slab's 3 methods with dispersion span 0.16 eV, or 5% of r²SCAN+rVV10's value.", "zero_point_term_to_add_eV": {"r²SCAN+rVV10": -0.07}}, {"quantity": "adsorption energy", "definition": "The energy of the adsorbed complex less that of the reactants apart. It's negative where the gas binds, before it reacts. Only places near the reacting sites were searched.", "eV": {"r²SCAN+rVV10": -0.37, "CCSD(T) on a cluster": -0.36, "HSE06-D3(BJ)": -0.4, "rev-vdW-DF2": -0.37, "RPBE": -0.03, "ωB97M-V on a cluster": -0.37}, "agreement": "The slab's 3 methods with dispersion agree on the sign, and span 0.03 eV, or 8% of r²SCAN+rVV10's value.", "zero_point_term_to_add_eV": {"r²SCAN+rVV10": 0.04}}, {"quantity": "reaction energy", "definition": "The energy of the products apart less that of the reactants apart. It's negative where the step releases energy. The surface after was relaxed from this path's end, and may not be in its lowest form.", "eV": {"r²SCAN+rVV10": -1.02, "CCSD(T) on a cluster": -1.0, "HSE06-D3(BJ)": -0.99, "rev-vdW-DF2": -0.95, "RPBE": -0.96, "ωB97M-V on a cluster": -0.99}, "agreement": "The slab's 3 methods with dispersion agree on the sign, and span 0.07 eV, or 7% of r²SCAN+rVV10's value. RPBE, without dispersion, has the same sign as r²SCAN+rVV10.", "zero_point_term_to_add_eV": {"r²SCAN+rVV10": 0.07}}, {"quantity": "reaction energy before anything leaves", "definition": "The energy of the path's end less that of the reactants apart.", "eV": {"r²SCAN+rVV10": -1.22, "CCSD(T) on a cluster": -1.23, "HSE06-D3(BJ)": -1.23, "rev-vdW-DF2": -1.17, "RPBE": -0.86, "ωB97M-V on a cluster": -1.22}, "agreement": "The slab's 3 methods with dispersion agree on the sign, and span 0.06 eV, or 5% of r²SCAN+rVV10's value. RPBE, without dispersion, has the same sign as r²SCAN+rVV10.", "zero_point_term_to_add_eV": {"r²SCAN+rVV10": 0.09}}, {"quantity": "desorption energy of what leaves", "definition": "The energy of the products apart less that of the path's end. It includes the surface's relaxation afterwards, and no barrier to it was searched for.", "eV": {"r²SCAN+rVV10": 0.2, "CCSD(T) on a cluster": 0.23, "HSE06-D3(BJ)": 0.24, "rev-vdW-DF2": 0.21, "RPBE": -0.11, "ωB97M-V on a cluster": 0.23}, "agreement": "The slab's 3 methods with dispersion agree on the sign, and span 0.04 eV, or 20% of r²SCAN+rVV10's value. RPBE, without dispersion, has the opposite sign to r²SCAN+rVV10.", "zero_point_term_to_add_eV": {"r²SCAN+rVV10": -0.02}}], "rate_constants": {"about": "log₁₀ of rates in s⁻¹ over one saddle at one site, by harmonic transition-state theory. Each takes its method's energies, and r²SCAN+rVV10's quantum vibrations of the atoms that the zero-point terms cover, with those under 50 cm⁻¹ raised to that. The spread is that of the methods with dispersion. It isn't the whole error, since tunnelling, other paths, anharmonic motion and the other atoms' entropy are left out. None is given where a barrier is too low for the theory, or from a molecule that the method binds by under 3kT. They haven't been checked against measurements, and aren't rates of growth or etching.", "tables": [{"of": "From the gas over the saddle. It's for a free site and an ideal gas at 1 Torr, and holds while adsorbed molecules mostly desorb again. None is given where they would mostly fill the site.", "rates": [{"celsius": 25, "log10_per_second": {"r²SCAN+rVV10": -27.8, "CCSD(T) on a cluster": -33.8, "HSE06-D3(BJ)": -29.1, "rev-vdW-DF2": -27.5, "RPBE": -34.2, "ωB97M-V on a cluster": -31.7}, "spread_in_decades": 6.3}, {"celsius": 250, "log10_per_second": {"r²SCAN+rVV10": -14.8, "CCSD(T) on a cluster": -18.1, "HSE06-D3(BJ)": -15.5, "rev-vdW-DF2": -14.6, "RPBE": -18.4, "ωB97M-V on a cluster": -17.0}, "spread_in_decades": 3.5}, {"celsius": 600, "log10_per_second": {"r²SCAN+rVV10": -7.7, "CCSD(T) on a cluster": -9.7, "HSE06-D3(BJ)": -8.2, "rev-vdW-DF2": -7.6, "RPBE": -9.9, "ωB97M-V on a cluster": -9.0}, "spread_in_decades": 2.1}]}, {"of": "From the adsorbed complex over the saddle. The molecule can desorb instead, so this doesn't rank gases by how readily they react.", "rates": [{"celsius": 25, "log10_per_second": {"r²SCAN+rVV10": -24.2, "CCSD(T) on a cluster": -29.9, "HSE06-D3(BJ)": -26.0, "rev-vdW-DF2": -23.9, "RPBE": null, "ωB97M-V on a cluster": -28.1}, "spread_in_decades": 6.0}, {"celsius": 250, "log10_per_second": {"r²SCAN+rVV10": -8.8, "CCSD(T) on a cluster": -12.0, "HSE06-D3(BJ)": -9.8, "rev-vdW-DF2": -8.6, "RPBE": null, "ωB97M-V on a cluster": -11.0}, "spread_in_decades": 3.4}, {"celsius": 600, "log10_per_second": {"r²SCAN+rVV10": -0.6, "CCSD(T) on a cluster": -2.5, "HSE06-D3(BJ)": -1.2, "rev-vdW-DF2": -0.4, "RPBE": null, "ωB97M-V on a cluster": -1.9}, "spread_in_decades": 2.1}]}, {"of": "Backwards from the path's end over the saddle. The molecule can desorb instead, so this doesn't rank gases by how readily they react.", "rates": [{"celsius": 25, "log10_per_second": {"r²SCAN+rVV10": -39.1, "CCSD(T) on a cluster": -45.2, "HSE06-D3(BJ)": -40.5, "rev-vdW-DF2": -37.8, "RPBE": null, "ωB97M-V on a cluster": -43.0}, "spread_in_decades": 7.4}, {"celsius": 250, "log10_per_second": {"r²SCAN+rVV10": -18.0, "CCSD(T) on a cluster": -21.5, "HSE06-D3(BJ)": -18.8, "rev-vdW-DF2": -17.3, "RPBE": null, "ωB97M-V on a cluster": -20.3}, "spread_in_decades": 4.2}]}]}, "notes": ["A separate search over sites and conformers found no product of this equation alone that lies more than 0.05 eV below this path's."], "states": {"about": "All of these are r²SCAN+rVV10's, unless a key names another method. An atom's number is its place in the cell, and a bonded neighbour is any atom within about 1.3 times the sum of the covalent radii, which at a saddle can be a mere contact. Energies count from the surface before the step, with any arriving gas far away. An imaginary wavenumber is from DFT's curvature along a direction that the optimiser's model gave, so its size is roughly a lower limit. Stiff vibrations are the harmonic ones above 1300 cm⁻¹, of the atoms around the reacting bonds alone. A slab's gap and edges are those of the whole thin slab at its k-points, surface states and underside included, so they aren't the material's own. Where a molecule has no bound empty level, its LUMO is a state of its box. The dipole is the whole cell's, and is positive where its positive end is on top. Bader's charges are from VASP's smooth valence density, in basins that critic2 found, and in tests lay up to 0.23 e from those of our DFT code (about 6% of Si's, and 10% of H's). ", "in_order": [{"state": "the surface before the step", "is": "a minimum", "lengths_Å": {"Si74–C94": 1.84}, "stiff_vibrations_per_cm": [1444, 1447, 3038, 3106, 3179], "bonded_neighbours_Å": {"Si74": "O77 1.61, O78 1.64, O63 1.66, C94 1.84", "C94": "H95 1.09, H96 1.09, H97 1.09, Si74 1.84"}, "bader_charges_e": {"Si74": 3.12, "C94": -0.75}, "gap_eV": {"r²SCAN+rVV10": 6.14, "HSE06-D3(BJ)": 6.96}, "band_edges_from_the_vacuum_eV": {"r²SCAN+rVV10": {"highest_filled": -7.25, "lowest_empty": -1.11}, "HSE06-D3(BJ)": {"highest_filled": -7.94, "lowest_empty": -0.98}}, "dipole_e_Å": 0.11}, {"state": "the arriving gas", "is": "a molecule of HCl", "lengths_Å": {"Cl114–H115": 1.28}, "stiff_vibrations_per_cm": [2979], "bonded_neighbours_Å": {"Cl114": "H115 1.28", "H115": "Cl114 1.28"}, "bader_charges_e": {"Cl114": -0.3, "H115": 0.3}, "homo_lumo_gap_eV": {"r²SCAN+rVV10": 7.79, "HSE06-D3(BJ)": 8.3}}, {"state": "the adsorbed complex", "is": "a minimum off the path, the lowest that was found with the gas whole, which may lie at another site", "energy_eV": -0.37, "lengths_Å": {"Cl114–H115": 1.3, "H115–O77": 1.95, "H115–Si74": 3.0}, "stiff_vibrations_per_cm": [1445, 1445, 2712, 3035, 3105, 3177], "bonded_neighbours_Å": {"Si74": "O77 1.63, O78 1.64, O63 1.66, C94 1.84", "O77": "Si69 1.62, Si74 1.63", "Cl114": "H115 1.30", "H115": "Cl114 1.30"}, "bader_charges_e": {"Si74": 3.12, "O77": -1.62, "Cl114": -0.4, "H115": 0.38, "sum over the atoms from the gas": -0.02}, "gap_eV": {"r²SCAN+rVV10": 6.15, "HSE06-D3(BJ)": 7.0}, "dipole_e_Å": 0.02}, {"state": "the path's start", "is": "a minimum", "energy_eV": -0.2, "lengths_Å": {"Si74–Cl114": 4.0, "C94–H115": 3.11, "Cl114–H115": 1.29, "Si74–C94": 1.83}}, {"state": "the saddle", "is": "a saddle", "energy_eV": 1.79, "lengths_Å": {"Si74–Cl114": 2.69, "C94–H115": 1.28, "Cl114–H115": 1.72, "Si74–C94": 2.12}, "angles_deg": {"H115–Cl114–Si74": 41, "C94–Si74–Cl114": 76, "Cl114–H115–C94": 171, "Si74–C94–H115": 58}, "imaginary_wavenumber_per_cm": 585, "stiff_vibrations_per_cm": [1374, 1430, 1574, 3043, 3137, 3239], "bonded_neighbours_Å": {"Si74": "O77 1.60, O78 1.62, O63 1.66, H115 1.80, C94 2.12, Cl114 2.69", "C94": "H95 1.08, H96 1.09, H97 1.10, H115 1.28, Si74 2.12", "Cl114": "Si74 2.69", "H115": "C94 1.28, Si74 1.80"}, "bader_charges_e": {"Si74": 3.13, "C94": -0.62, "Cl114": -0.65, "H115": 0.2}, "gap_eV": {"r²SCAN+rVV10": 5.15, "HSE06-D3(BJ)": 5.99}, "dipole_e_Å": -0.35}, {"state": "the path's end", "is": "a minimum", "energy_eV": -1.22, "lengths_Å": {"Si74–Cl114": 2.03, "C94–H115": 1.09, "Cl114–H115": 3.08, "Si74–C94": 3.97}, "bonded_neighbours_Å": {"Si74": "O77 1.60, O78 1.62, O63 1.65, Cl114 2.03", "C94": "H115 1.09, H96 1.09, H97 1.09, H95 1.09", "Cl114": "Si74 2.03", "H115": "C94 1.09"}, "bader_charges_e": {"Si74": 3.17, "C94": 0.04, "Cl114": -0.75, "H115": 0.01}, "gap_eV": {"r²SCAN+rVV10": 6.0, "HSE06-D3(BJ)": 6.87}, "dipole_e_Å": -0.13}, {"state": "the surface after the step", "is": "a minimum", "lengths_Å": {"Si74–Cl114": 2.03}, "bonded_neighbours_Å": {"Si74": "O77 1.60, O78 1.62, O63 1.65, Cl114 2.03", "Cl114": "Si74 2.03"}, "bader_charges_e": {"Si74": 3.17, "Cl114": -0.75}, "gap_eV": {"r²SCAN+rVV10": 6.0, "HSE06-D3(BJ)": 6.86}, "band_edges_from_the_vacuum_eV": {"r²SCAN+rVV10": {"highest_filled": -7.39, "lowest_empty": -1.39}, "HSE06-D3(BJ)": {"highest_filled": -8.08, "lowest_empty": -1.22}}, "dipole_e_Å": -0.12}, {"state": "the leaving gas", "is": "a molecule of CH₄", "lengths_Å": {"C94–H115": 1.09}, "bonded_neighbours_Å": {"C94": "H95 1.09, H115 1.09, H96 1.09, H97 1.09", "H115": "C94 1.09"}, "bader_charges_e": {"C94": 0.23, "H115": -0.06}, "homo_lumo_gap_eV": {"r²SCAN+rVV10": 9.7, "HSE06-D3(BJ)": 10.16}}]}, "structures": {"about": "Positions in Å of the reacting groups and the atoms that hold them, with the vacuum along +z. The minima and saddles are r²SCAN+rVV10's. The slab is periodic in its plane, so two bonded atoms may be printed a cell apart.", "the path's start": "O63 7.07 2.70 13.54; Si74 7.36 1.81 14.91; O77 6.25 0.65 14.95; O78 8.79 0.98 14.95; C94 7.08 2.79 16.44; H95 7.80 3.57 16.65; H96 6.09 3.24 16.39; H97 7.07 2.09 17.28; Cl114 8.66 -0.23 18.09; H115 8.69 0.15 16.86", "the saddle": "O63 6.96 2.65 13.44; Si74 7.27 1.82 14.85; O77 6.18 0.67 15.05; O78 8.69 1.07 14.65; C94 6.11 3.33 15.80; H95 6.38 4.23 15.27; H96 5.24 2.84 15.36; H97 5.84 3.56 16.83; Cl114 8.07 1.77 17.42; H115 7.03 2.69 16.41", "the path's end": "O63 7.06 2.71 13.54; Si74 7.37 1.76 14.85; O77 6.22 0.66 14.94; O78 8.77 0.95 14.83; C94 3.63 3.10 15.03; H95 4.12 3.66 14.23; H96 3.56 2.05 14.75; H97 2.63 3.51 15.18; Cl114 7.21 2.84 16.56; H115 4.21 3.19 15.95"}, "run_times": ["search for the step's paths with the learned potential PET-MAD and D3(BJ) (115 atoms): 2,591 s on 16 vCPUs (AMD EPYC).", "starts for a second search with the learned potential PET-MAD and D3(BJ) (115 atoms): 537 s on 8 vCPUs (AMD EPYC).", "searches for saddles and their ends with a learned potential, and not DFT (115 atoms): 32 s on one shared H100.", "search for the lowest product with the learned potential PET-MAD and D3(BJ) (115 atoms): 345 s on 16 vCPUs (AMD EPYC).", "first guesses at the step's saddles with the learned potential PET-MAD and D3(BJ) (115 atoms): 489 s on 16 vCPUs (AMD EPYC).", "relaxations with a learned potential, and not DFT (110 atoms): 20 s on one shared H100.", "checks of the proposed structures with the learned potential PET-MAD and D3(BJ) (115 atoms): 66 s on 8 vCPUs (AMD EPYC).", "single points of a molecule or a capped cluster in HSE06-D3(BJ), ωB97M-V, r²SCAN+rVV10, in a triple-zeta basis, in PySCF, 7 runs (2 to 13 atoms): 6 to 93 s each on 8 vCPUs (AMD EPYC, Intel Xeon).", "CCSD(T) of a molecule or a capped cluster in a triple-zeta basis, with MP2 in a quadruple-zeta one, in PySCF, 7 runs (2 to 13 atoms): 8 to 137 s each on 8 vCPUs (AMD EPYC)."]}